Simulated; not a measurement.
{"series": "Guests put into the same voids of amorphous Ta₄N₅, in which only the guest changes", "guest": "Ta", "host": "amorphous Ta₄N₅", "what": "One extra Ta atom, put in turn into each cell's roomiest void and the roomiest that lies 4.5 Å or more from that, and the lowest way that was found out of the place in which it comes to rest. That can be the site of a host atom, which it has pushed away. These are single hops, often uphill or with neighbours moving too, and not a path across the film.", "method": "Plane-wave PAW DFT in our DFT code, in neutral cells at the host's own lattice, with a Gaussian smearing of 0.1 eV and no vibrational terms. r²SCAN relaxed the atoms to about 0.025 eV/Å, and ran climbing-image elastic bands to 0.06, at the one k-point (¼, ¼, ¼) and without the program's default test that a top has only one unstable direction. Its energies are single points with a search for lower electronic states, on a shifted 2×2×2 mesh, with a smooth cutoff centred on 510 eV, and are extrapolated to no smearing. PBEsol and RPBE have the same structures, scaled to the host's volume in that functional, with no relaxation or search of their own, so a very low barrier can come out negative. They start from r²SCAN's state, or for a foreign guest from V to Ni afresh, with a moment on it.", "search": "The learned potential PET-MAD-S 1.6 let the guest fall, up to six times, to any lower state that it found within 2 Å or behind a barrier under 0.3 eV. It then pulled it in up to 16 directions until it rested in a well 2 Å or more away, and relaxed up to six of those paths. r²SCAN ran up to four of the lowest. From r²SCAN's start, another learned potential then made bands to up to 32 points around the guest, and r²SCAN ran up to three of the lowest. Where r²SCAN met a lower start, both searches proposed again from there, for up to six rounds in all. r²SCAN's lowest band from the last start that moves the guest 1.8 Å or more is given, with any that ends in a well preferred.", "definitions": "The solution energy is the cell's with the guest, less the host's and that of an atom of the guest's element. Where the host relaxed to a lower state once the guest was taken out, that state is the reference (host_settled_by_eV). The barrier is the path's top over its start, and the top over the element is the sum of those two. Any settling of the glass along the path counts in its top and end. Where the guest's resting place includes the chief moves of a still lower state, which the same cell reached once a guest was taken out in another run, that one is the reference (host_settled_in_another_run_by_eV). An element's reference is its crystal, relaxed in each functional: body-centred cubic Ta. A rate is (kT/h) exp(−barrier/kT), with that prefactor assumed, for a guest that is already at the start. It ignores the hop back, and so is no rate of diffusion. Neighbours lie within 0.45 Å of the sum of the two covalent radii. Charges and volumes are Bader's, and are null where the program warned of unstable basins at or beside the guest, and for Be, whose charges proved erratic. Moments are Hirshfeld's, and in a host that is otherwise no magnet a small one on the cell alone may be an artefact. atoms_near lists those within 3.6 Å of the guest, by their x, y and z from it in Å. band is at the one k-point, and gives each image's distance of the guest from its start in Å, and its energy in eV. Of the other bands, an unfinished one was usually stopped as too high, so its top is no saddle, and one to no well ends under 0.05 eV below its top. band's_warnings are the program's own codes. estimated_change_at_a_relaxed_volume_eV comes from the pressures and the bulk modulus, and isn't included in any value.", "lab_check": "This missed its check. It rests on three loose measurements of Cu's activation energy, with a mark of 25% on average. The last probably includes the energy of solution, and our mean top over the element is 58% under it. We found no value that we could use for amorphous Ta–N, Ta–Si–N, Ti–Si–N, W–N or a carbide. In 32 scored cases in metallic glasses the same barrier was on average 53% off, and too low in all. So these single hops' barriers and rates shouldn't be taken for those of long-range diffusion. No solution energy was checked.", "known_errors": "Sites differ, so in nitrides and carbides a case's mean solution energy has a standard error of about 0.24 eV (34% of its typical size), and its mean barrier one of 0.23 eV (18%). In other hosts those are 0.16 eV (26%) and 0.18 eV (16%). A missed path leaves a barrier too high, and a missed site leaves a solution energy too high and usually its barrier too low. A settling of the glass that no run exposed counts as binding, and leaves a solution energy too low. The later rounds of the search lowered the first round's top by over 0.1 eV in 161 of 791 voids. In 5% of hops the motion across the top is chiefly the host's, so the barrier of the guest's own step may differ. In 15 cases, a search twice as hard from another seed moved 90 solution energies by a mean of 0.24 eV (31% of their mean size): 22 down and 14 up by over 0.1 eV, and at worst by 2.0. It moved 88 barriers by a mean of 0.29 eV (22% of their mean size): 22 down and 24 up by over 0.1 eV, and at worst by 2.5. It moved those 15 cases' mean barriers by a mean of 0.16 eV (12% of their mean size). Going from the one k-point to the mesh moved 1309 barriers of voids and vacancies by a mean of 0.05 eV (5% of their mean size), and a 3×3×3 mesh then moved 16 voids' barriers by a mean of 0.02 eV (1% of their mean size). VASP's r²SCAN, on the same structures, differed from 23 barriers by a mean of 0.005 eV (0.5% of their mean size). The test of a top's order left 13 voids' barriers unchanged, 12 of them in metallic glasses. Three more, in trial cells of nitrides, gave no comparison, as the repeat found a lower start. No larger cell was tried.", "the_host": {"cells": "3 periodic cells with no surface, chosen from four or five for a low energy and no strong Bragg peak, though so small a cell can be partly ordered or demixed. Learned potentials quenched them from the melt (NEP89, under 1 GPa, at about 600 K/ps), with springs to keep hot anions from pairing. The learned PET-MAD-S 1.6 annealed each briefly and kept whichever of 330 or more local disturbances, swaps of unlike atoms among them, lowered it, and r²SCAN relaxed it to about zero stress. Such a glass can still settle further, and a deposited film can be more porous, less pure or crystalline.", "atoms_in_a_cell": {"N": 65, "Ta": 52}, "in_r²SCAN_without_spin": {"density_g_cm3": 12.26, "one_cell's_rough_bulk_modulus_GPa": 240, "states_at_the_Fermi_level_per_eV_and_atom": 0.22, "mean_Bader_charges_e": {"N": -1.66, "Ta": 2.08}}}, "over_the_voids": {"barrier_eV": {"count": 6, "mean": {"r²SCAN": 1.53, "RPBE": 1.29}, "r²SCAN's_range": [2.31], "r²SCAN's_standard_error": 0.3, "methods'_agreement_beyond_0.05_eV": {"on_each_member's_sign": {"agree": 6, "disagree": 0}, "on_each_pair's_order": {"agree": 13, "disagree": 1, "too_close_to_tell": 1}}}}, "voids": [{"cell": 1, "solution_energy_eV": {"PBEsol": -0.68, "RPBE": 0.15}, "barrier_eV": {"PBEsol": 0.59, "RPBE": 0.6}, "top_over_the_element_eV": {"PBEsol": -0.1, "RPBE": 0.75}, "end_over_start_eV": {"PBEsol": 0.55, "RPBE": 0.53}, "log10_of_the_hop's_rate_per_s": {"100 °C": {"r²SCAN": 3.9, "PBEsol": 5.0, "RPBE": 4.8, "spread": 1.1}, "400 °C": {"r²SCAN": 8.2, "PBEsol": 8.8, "RPBE": 8.6, "spread": 0.6}}, "in_r²SCAN": {"start's_distance_from_the_void_Å": 0.2, "at_the_start": {"neighbours": {"N": {"count": 7, "shortest_Å": 2.09, "mean_Å": 2.23}, "Ta": {"count": 10, "shortest_Å": 2.85, "mean_Å": 3.12}}, "charge_e": 2.1, "volume_Å³": 10.7, "moment_μB": 0.0, "atoms_near": "N -1.34 -0.74 1.43; N -0.40 1.00 -1.91; N -0.98 1.84 0.69; N -0.92 -1.68 -1.17; N 1.54 -1.48 -0.73; N 1.21 0.25 1.95; N 1.81 1.39 -0.33; Ta 2.72 -0.45 0.73; Ta 0.58 -0.77 -2.72; Ta -2.22 -0.05 -1.89; Ta 0.80 2.62 1.15; Ta -2.77 0.91 0.94; Ta -0.61 0.16 3.13; Ta -2.31 -2.24 0.33; Ta -1.39 2.75 -1.08; Ta 0.38 -3.30 -0.69; Ta 1.24 2.41 -2.08; N -3.44 -0.51 -0.35"}, "host_atoms_displaced_over_1_Å_at_the_start": {}, "rise_in_the_cell's_pressure_on_insertion_GPa": 0.64, "estimated_change_at_a_relaxed_volume_eV": {"solution_energy": -0.01, "barrier": -0.02}, "at_the_top": {"neighbours": {"N": {"count": 6, "shortest_Å": 1.93, "mean_Å": 2.26}, "Ta": {"count": 10, "shortest_Å": 2.91, "mean_Å": 3.21}}, "charge_e": 2.05, "volume_Å³": 11.6, "moment_μB": 0.0, "atoms_near": "N -1.13 1.46 0.56; N 1.20 -0.37 1.72; N -1.29 -1.27 1.16; N -0.33 0.42 -2.12; N 2.01 0.87 -0.59; N -0.79 -2.35 -1.41; Ta -1.34 2.25 -1.26; Ta -2.86 0.31 0.72; Ta -0.59 -0.53 2.88; Ta 2.72 -1.17 0.43; Ta -2.10 -0.66 -2.10; N 1.74 -2.25 -1.14; Ta 0.66 -1.42 -2.77; Ta 1.33 1.76 -2.30; Ta 1.75 2.98 0.42; Ta -2.23 -2.82 0.04"}, "moving_most_across_the_top": "N, 1.9 Å from the guest", "at_the_end": {"neighbours": {"N": {"count": 5, "shortest_Å": 2.07, "mean_Å": 2.2}, "Ta": {"count": 8, "shortest_Å": 2.6, "mean_Å": 3.09}}, "charge_e": 1.66, "volume_Å³": 13.0, "moment_μB": 0.0}, "jump_Å": 2.29, "neighbours_left_behind": 8, "other_atoms_that_moved_over_1_Å": ["Ta 1.6", "N 1.1"], "band": [[0.0, 0.0], [0.1, 0.27], [0.1, 0.1], [0.2, 0.25], [0.4, 0.43], [0.5, 0.66], [0.7, 0.7], [1.2, 0.48], [1.4, 0.38], [1.8, 0.61], [2.3, 0.52]], "band's_warnings": ["neb_end_point"], "other_bands'_tops_eV": ["1.45 (unfinished)", "1.51 (unfinished)", "5.57 (unfinished)"], "moved_with_spin": false, "rise_in_the_cell's_pressure_from_start_to_top_GPa": 0.51}}, {"cell": 1, "barrier_eV": {"PBEsol": 1.2, "RPBE": 1.11}, "end_over_start_eV": {"PBEsol": 0.22, "RPBE": 0.01}, "log10_of_the_hop's_rate_per_s": {"100 °C": {"r²SCAN": -4.4, "PBEsol": -3.3, "RPBE": -2.1, "spread": 2.3}, "400 °C": {"r²SCAN": 3.5, "PBEsol": 4.2, "RPBE": 4.8, "spread": 1.3}}, "in_r²SCAN": {"start's_distance_from_the_void_Å": 0.3, "at_the_start": {"neighbours": {"N": {"count": 6, "shortest_Å": 2.11, "mean_Å": 2.23}, "Ta": {"count": 8, "shortest_Å": 2.88, "mean_Å": 3.2}}, "charge_e": 2.06, "volume_Å³": 11.9, "moment_μB": 0.0, "atoms_near": "N -1.54 -1.42 0.22; N 1.46 1.34 0.73; N -1.38 1.52 0.56; N 0.06 1.33 -1.77; N 1.83 -1.32 -0.70; N 0.52 -1.34 1.99; Ta 0.15 -2.82 0.56; Ta -2.07 1.12 -1.67; Ta 2.79 0.58 -0.67; Ta 0.00 2.47 1.81; N -0.09 -2.81 -1.47; Ta -2.81 0.33 1.52; Ta 1.95 0.18 2.59; N 0.10 1.07 3.17; Ta -2.08 -2.41 -1.63"}, "host_atoms_displaced_over_1_Å_at_the_start": {}, "rise_in_the_cell's_pressure_on_insertion_GPa": 0.85, "estimated_change_at_a_relaxed_volume_eV": {"solution_energy": -0.01, "barrier": 0.0}, "at_the_top": {"neighbours": {"N": {"count": 6, "shortest_Å": 1.98, "mean_Å": 2.34}, "Ta": {"count": 8, "shortest_Å": 2.72, "mean_Å": 3.26}}, "charge_e": 1.96, "volume_Å³": 13.7, "moment_μB": 0.0, "atoms_near": "N -0.21 0.55 1.89; N 1.86 0.58 -0.57; N -1.58 -1.46 -0.65; N -0.85 2.08 -0.12; Ta -1.64 1.19 -1.82; N -0.54 -0.25 -2.67; N -0.30 -2.33 1.53; Ta 1.10 2.64 -0.60; Ta 1.47 0.10 -2.73; N -2.86 0.09 1.25; Ta -1.56 -0.72 2.72; Ta -1.85 2.02 1.85; Ta -0.74 -3.33 -0.38; N 2.77 0.26 2.05; Ta 1.32 1.33 3.02"}, "moving_most_across_the_top": "the guest", "at_the_end": {"neighbours": {"N": {"count": 5, "shortest_Å": 2.02, "mean_Å": 2.1}, "Ta": {"count": 8, "shortest_Å": 2.85, "mean_Å": 3.26}}, "charge_e": 2.26, "volume_Å³": 12.3, "moment_μB": 0.0}, "jump_Å": 2.48, "neighbours_left_behind": 8, "other_atoms_that_moved_over_1_Å": ["Ta 2.7"], "band": [[0.0, 0.0], [0.2, 0.12], [0.5, 0.51], [0.8, 0.39], [1.1, 0.65], [1.4, 0.7], [1.6, 1.03], [2.1, 1.38], [2.3, 1.31], [2.5, 0.52], [2.5, 0.3]], "other_bands'_tops_eV": ["2.57", "2.78 (unfinished)", "2.84 (unfinished)", "3.06 (unfinished)"], "moved_with_spin": false, "rise_in_the_cell's_pressure_from_start_to_top_GPa": 0.09}}, {"cell": 2, "doubts": ["Some of these results are doubtful; see the notes after them."], "solution_energy_eV": {"r²SCAN": -0.05, "PBEsol": -0.51, "RPBE": 0.15}, "barrier_eV": {"r²SCAN": 2.24, "PBEsol": 1.85, "RPBE": 1.69}, "top_over_the_element_eV": {"r²SCAN": 2.19, "PBEsol": 1.34, "RPBE": 1.85}, "end_over_start_eV": {"r²SCAN": 1.49, "PBEsol": 1.34, "RPBE": 1.03}, "log10_of_the_hop's_rate_per_s": {"100 °C": {"r²SCAN": -17.4, "PBEsol": -12.1, "RPBE": -10.0, "spread": 7.4}, "400 °C": {"r²SCAN": -3.6, "PBEsol": -0.7, "RPBE": 0.5, "spread": 4.1}}, "host_settled_by_eV": {"r²SCAN": 0.79}, "in_r²SCAN": {"start's_distance_from_the_void_Å": 0.4, "at_the_start": {"neighbours": {"N": {"count": 5, "shortest_Å": 2.13, "mean_Å": 2.24}, "Ta": {"count": 9, "shortest_Å": 2.7, "mean_Å": 3.09}}, "charge_e": 1.61, "volume_Å³": 13.3, "moment_μB": 0.0, "atoms_near": "N 0.22 -0.65 -2.01; N -1.67 1.27 -0.51; N 1.11 1.73 0.89; N 0.37 -1.90 1.24; N -1.74 -1.60 -0.01; Ta 0.20 -2.58 -0.78; Ta -1.37 -1.39 2.19; Ta 2.50 -0.63 -1.47; N -1.06 0.56 2.72; Ta -0.61 2.95 0.33; Ta -1.48 0.77 -2.60; Ta 0.85 1.19 2.83; Ta 2.21 2.19 -0.86; Ta -3.26 -0.07 0.17; Ta 2.47 -1.80 1.58; N 0.42 3.22 -1.42"}, "host_atoms_displaced_over_1_Å_at_the_start": {"Ta": 1}, "rise_in_the_cell's_pressure_on_insertion_GPa": 0.79, "estimated_change_at_a_relaxed_volume_eV": {"solution_energy": 0.0, "barrier": -0.06}, "at_the_top": {"neighbours": {"N": {"count": 4, "shortest_Å": 1.96, "mean_Å": 2.04}, "Ta": {"count": 8, "shortest_Å": 2.69, "mean_Å": 3.11}}, "charge_e": 1.83, "volume_Å³": 12.5, "moment_μB": 0.0, "atoms_near": "N 1.86 -0.31 -0.54; N -0.69 1.90 0.16; N -0.28 -1.71 1.16; N -1.45 -0.43 -1.46; Ta -0.70 1.59 -2.06; Ta 1.76 -2.11 0.71; Ta -2.33 0.85 1.40; N 1.79 -0.50 2.19; Ta -1.97 -2.32 0.33; Ta -0.25 -1.34 -2.82; Ta -0.17 -0.82 3.08; N 0.38 -2.87 -1.38; Ta 2.06 0.44 -2.69; N -3.48 -0.44 0.38"}, "moving_most_across_the_top": "the guest", "at_the_end": {"neighbours": {"N": {"count": 5, "shortest_Å": 1.9, "mean_Å": 2.07}, "Ta": {"count": 7, "shortest_Å": 2.63, "mean_Å": 3.01}}, "charge_e": 1.9, "volume_Å³": 11.2, "moment_μB": 0.0}, "jump_Å": 2.06, "neighbours_left_behind": 7, "other_atoms_that_moved_over_1_Å": [], "band": [[0.0, 0.0], [0.2, 0.51], [0.8, 1.79], [1.2, 1.56], [1.7, 2.19], [2.2, 1.82], [2.1, 1.61], [2.1, 1.52]], "other_bands'_tops_eV": ["2.19", "3.04", "2.98 (unfinished)", "3.04 (unfinished)"], "moved_with_spin": false, "rise_in_the_cell's_pressure_from_start_to_top_GPa": 1.65}, "notes_on_the_results": {"doubts": ["The host settled by 0.8 eV around this guest, so its cell is no longer quite the one that other guests met."]}}, {"cell": 2, "took_the_site_of_a_host_atom": "Ta", "barrier_eV": {"r²SCAN": 0.78, "PBEsol": 0.56, "RPBE": 0.51}, "end_over_start_eV": {"r²SCAN": 0.17, "PBEsol": -0.06, "RPBE": 0.33}, "log10_of_the_hop's_rate_per_s": {"100 °C": {"r²SCAN": 2.3, "PBEsol": 5.4, "RPBE": 5.9, "spread": 3.6}, "400 °C": {"r²SCAN": 7.3, "PBEsol": 9.0, "RPBE": 9.3, "spread": 2.0}}, "in_r²SCAN": {"start's_distance_from_the_void_Å": 2.5, "at_the_start": {"neighbours": {"N": {"count": 5, "shortest_Å": 2.02, "mean_Å": 2.11}, "Ta": {"count": 10, "shortest_Å": 2.65, "mean_Å": 3.33}}, "charge_e": 1.94, "volume_Å³": 12.8, "moment_μB": 0.0, "atoms_near": "N 1.51 -0.55 1.22; N 0.47 1.99 0.08; N 1.23 -0.71 -1.58; N -1.60 -0.15 -1.44; N -1.45 0.58 1.51; Ta 1.51 1.38 -1.68; Ta -2.60 -0.85 0.38; Ta -0.28 1.90 2.38; Ta 3.05 -0.84 -0.22; N -1.35 2.36 -2.00; Ta 0.92 -1.95 2.60; Ta 0.91 -2.76 -1.75; Ta -0.97 0.80 -3.34"}, "host_atoms_displaced_over_1_Å_at_the_start": {"Ta": 2}, "estimated_change_at_a_relaxed_volume_eV": {"barrier": -0.03}, "at_the_top": {"neighbours": {"N": {"count": 4, "shortest_Å": 2.05, "mean_Å": 2.29}, "Ta": {"count": 9, "shortest_Å": 2.75, "mean_Å": 3.07}}, "charge_e": 1.21, "volume_Å³": 14.7, "moment_μB": 0.0, "atoms_near": "N 1.48 0.87 1.12; N 1.21 0.53 -1.61; N -2.08 -0.94 -0.19; N -1.51 1.53 -1.69; Ta -2.54 1.03 0.31; Ta 1.11 -1.64 -1.93; Ta 0.44 2.41 -1.31; Ta 0.92 -0.52 2.58; N 2.60 -1.33 -0.53; Ta -1.99 -1.45 1.93; N -0.93 -1.64 -2.52; Ta 3.07 0.67 -0.33; N -1.56 2.35 1.45; N 0.36 -3.27 -0.30; Ta -1.56 -2.85 -0.70; Ta -2.22 -0.18 -2.53; N 0.06 -2.38 2.41; Ta 1.93 -2.82 0.86; N -0.97 -0.29 3.40"}, "moving_most_across_the_top": "the guest", "at_the_end": {"neighbours": {"N": {"count": 5, "shortest_Å": 2.15, "mean_Å": 2.25}, "Ta": {"count": 9, "shortest_Å": 2.61, "mean_Å": 3.04}}, "charge_e": 1.35, "volume_Å³": 13.6, "moment_μB": 0.0}, "jump_Å": 2.07, "neighbours_left_behind": 7, "other_atoms_that_moved_over_1_Å": ["Ta 1.7"], "band": [[0.0, 0.0], [0.3, 0.23], [0.6, 0.39], [0.9, 0.36], [1.5, 0.7], [2.1, 0.4], [2.1, 0.09]], "other_bands'_tops_eV": ["2.00", "0.91 (unfinished)", "1.27 (unfinished)", "2.21 (unfinished)", "3.26 (unfinished)"], "proposed_paths_that_gave_no_band": 1, "moved_with_spin": false, "rise_in_the_cell's_pressure_from_start_to_top_GPa": 0.36}}, {"cell": 3, "solution_energy_eV": {"r²SCAN": -0.21, "PBEsol": -0.87, "RPBE": -0.05}, "barrier_eV": {"r²SCAN": 2.31, "PBEsol": 2.45, "RPBE": 2.17}, "top_over_the_element_eV": {"r²SCAN": 2.1, "PBEsol": 1.59, "RPBE": 2.12}, "end_over_start_eV": {"r²SCAN": 1.9, "PBEsol": 2.09, "RPBE": 1.68}, "log10_of_the_hop's_rate_per_s": {"100 °C": {"r²SCAN": -18.3, "PBEsol": -20.3, "RPBE": -16.5, "spread": 3.8}, "400 °C": {"r²SCAN": -4.1, "PBEsol": -5.2, "RPBE": -3.1, "spread": 2.1}}, "in_r²SCAN": {"start's_distance_from_the_void_Å": 0.3, "at_the_start": {"neighbours": {"N": {"count": 6, "shortest_Å": 2.06, "mean_Å": 2.2}, "Ta": {"count": 9, "shortest_Å": 2.86, "mean_Å": 3.26}}, "charge_e": 2.09, "volume_Å³": 11.6, "moment_μB": 0.0, "atoms_near": "N -0.92 -1.79 0.44; N 1.91 -0.41 0.77; N 0.89 1.71 -1.08; N -0.45 -0.80 -2.05; N -1.99 0.87 -0.68; N -0.29 0.73 2.17; Ta 1.19 -2.25 1.30; Ta -0.81 1.52 -2.32; Ta 2.64 1.34 0.08; Ta -1.33 -1.27 2.33; Ta -0.02 -2.78 -1.25; Ta -3.01 1.76 0.71; Ta -2.78 -0.61 -2.16"}, "host_atoms_displaced_over_1_Å_at_the_start": {}, "rise_in_the_cell's_pressure_on_insertion_GPa": 0.36, "estimated_change_at_a_relaxed_volume_eV": {"solution_energy": 0.0, "barrier": -0.02}, "at_the_top": {"neighbours": {"N": {"count": 5, "shortest_Å": 2.04, "mean_Å": 2.35}, "Ta": {"count": 9, "shortest_Å": 2.86, "mean_Å": 3.25}}, "charge_e": 1.68, "volume_Å³": 14.5, "moment_μB": 0.0, "atoms_near": "N 1.10 -0.56 1.62; N -1.21 -0.27 -1.67; N -1.50 -1.12 1.44; N 1.93 0.20 -1.50; N -1.67 2.27 -0.17; Ta 1.69 1.50 1.75; Ta -0.65 0.27 2.83; Ta 0.42 0.08 -2.96; Ta 0.06 -2.54 1.60; N 0.66 -3.03 -0.19; Ta -2.75 1.01 -1.24; Ta 1.89 2.39 -1.06; N 0.87 3.06 0.65; N 0.19 2.44 -2.14; Ta -0.90 2.87 1.71; N -3.56 -0.45 -0.27"}, "moving_most_across_the_top": "the guest", "at_the_end": {"neighbours": {"N": {"count": 4, "shortest_Å": 2.05, "mean_Å": 2.11}, "Ta": {"count": 9, "shortest_Å": 2.74, "mean_Å": 3.21}}, "charge_e": 1.77, "volume_Å³": 13.6, "moment_μB": 0.0}, "jump_Å": 2.68, "neighbours_left_behind": 9, "other_atoms_that_moved_over_1_Å": ["Ta 1.7"], "band": [[0.0, 0.0], [0.3, 0.2], [0.6, 0.48], [0.8, 0.87], [0.9, 1.51], [1.0, 1.86], [1.1, 1.45], [1.4, 1.81], [1.9, 2.36], [2.5, 1.88], [2.7, 1.86]], "other_bands'_tops_eV": ["2.41", "2.42", "2.49", "3.62 (unfinished)", "4.67 (unfinished)"], "moved_with_spin": false, "rise_in_the_cell's_pressure_from_start_to_top_GPa": 0.67}}, {"cell": 3, "solution_energy_eV": {"r²SCAN": -0.3, "PBEsol": -0.69, "RPBE": -0.11}, "barrier_eV": {"r²SCAN": 1.91, "PBEsol": 1.73, "RPBE": 1.66}, "top_over_the_element_eV": {"r²SCAN": 1.61, "PBEsol": 1.03, "RPBE": 1.55}, "end_over_start_eV": {"r²SCAN": 0.17, "PBEsol": 0.14, "RPBE": 0.01}, "log10_of_the_hop's_rate_per_s": {"100 °C": {"r²SCAN": -12.9, "PBEsol": -10.4, "RPBE": -9.5, "spread": 3.4}, "400 °C": {"r²SCAN": -1.1, "PBEsol": 0.2, "RPBE": 0.7, "spread": 1.8}}, "in_r²SCAN": {"start's_distance_from_the_void_Å": 1.1, "at_the_start": {"neighbours": {"N": {"count": 6, "shortest_Å": 2.01, "mean_Å": 2.15}, "Ta": {"count": 9, "shortest_Å": 2.8, "mean_Å": 3.22}}, "charge_e": 2.17, "volume_Å³": 10.8, "moment_μB": 0.0, "atoms_near": "N 1.18 0.55 -1.54; N -0.57 -1.78 -0.84; N 1.81 -0.85 0.79; N -1.61 0.56 -1.35; N -0.63 -0.54 2.01; N -0.35 2.31 0.03; Ta -2.19 1.61 0.68; Ta -0.13 -0.81 -2.71; Ta 1.30 0.08 2.51; Ta 0.33 2.47 -1.91; Ta -2.68 -1.37 -1.09; N 0.92 2.11 2.35; Ta 1.73 -2.82 -0.30; Ta 3.30 -0.20 -0.47; N 0.32 -3.40 1.09; N 2.62 -1.51 -1.93"}, "host_atoms_displaced_over_1_Å_at_the_start": {"N": 1}, "rise_in_the_cell's_pressure_on_insertion_GPa": 0.99, "estimated_change_at_a_relaxed_volume_eV": {"solution_energy": -0.02, "barrier": -0.08}, "at_the_top": {"neighbours": {"N": {"count": 5, "shortest_Å": 1.96, "mean_Å": 2.15}, "Ta": {"count": 8, "shortest_Å": 2.69, "mean_Å": 3.08}}, "charge_e": 1.8, "volume_Å³": 12.0, "moment_μB": 0.0, "atoms_near": "N -0.54 -0.42 -1.83; N -1.68 0.91 0.83; N 1.75 0.61 1.05; N 0.05 2.21 -0.48; N 0.37 -1.88 1.33; Ta 0.08 2.14 1.63; Ta 2.15 -1.72 0.30; Ta 2.41 1.50 -0.73; Ta 1.34 -0.94 -2.44; Ta -2.03 1.93 -0.92; N -0.40 0.81 3.09; N -3.05 -0.83 -0.64; N 1.22 -2.78 -1.25; Ta -1.65 -2.17 -1.87; N 3.06 -0.52 -1.19; Ta -0.27 -1.25 3.07"}, "moving_most_across_the_top": "Ta, 3.0 Å from the guest", "at_the_end": {"neighbours": {"N": {"count": 5, "shortest_Å": 1.99, "mean_Å": 2.12}, "Ta": {"count": 9, "shortest_Å": 2.75, "mean_Å": 3.17}}, "charge_e": 1.86, "volume_Å³": 11.8, "moment_μB": 0.0}, "jump_Å": 4.23, "neighbours_left_behind": 12, "other_atoms_that_moved_over_1_Å": ["Ta 2.0", "N 1.1"], "band": [[0.0, 0.0], [0.5, 0.4], [0.9, 0.75], [1.7, 0.72], [2.1, 1.95], [2.1, 1.13], [2.1, 1.17], [3.0, 1.35], [4.0, 0.2], [4.2, -0.25], [4.2, 0.04]], "band's_warnings": ["neb_end_point"], "other_bands'_tops_eV": ["1.68 (to no well)", "2.22 (unfinished)", "2.81 (unfinished)", "3.19 (unfinished)", "3.45 (unfinished)"], "moved_with_spin": false, "rise_in_the_cell's_pressure_from_start_to_top_GPa": 1.32}}], "run_times": ["a search for paths on the learned potential PET-MAD-S 1.6 (118 atoms): 5,814 s on 16 vCPUs (AMD EPYC).", "r²SCAN relaxations and elastic bands in our DFT code, for a guest in a void, 16 runs (118 atoms): 32 to 237 s each on one H200.", "searches for saddles and their ends with a learned potential, and not DFT, 8 runs (118 atoms): 57 to 135 s each on one shared H100.", "searches for lower electronic states, and single points in r²SCAN, PBEsol and RPBE, in our DFT code, 9 runs (117 to 118 atoms): 40 to 131 s each on one H200.", "a search for paths on the learned potential PET-MAD-S 1.6, 2 runs (118 atoms): 1,837 to 1,944 s each on 4 vCPUs (AMD EPYC).", "r²SCAN relaxation of an element's crystal in our DFT code (1 atoms): 11 s on 8 vCPUs (AMD EPYC).", "PBEsol relaxation of an element's crystal in our DFT code (1 atoms): 8 s on 8 vCPUs (AMD EPYC).", "RPBE relaxation of an element's crystal in our DFT code (1 atoms): 9 s on 8 vCPUs (AMD EPYC).", "searches for lower electronic states, and single points in r²SCAN, PBEsol and RPBE, in our DFT code, 2 runs (117 atoms): 46 to 49 s each on one H100."]}